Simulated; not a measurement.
{"material": "amorphous ZrO₂", "defect": "interstitial Ru", "method": "These results are calculated by density functional theory, in the hybrid HSE06 unless a key names another functional. The film is modelled by 6 periodic cells, with no surface, which were chosen from 12 for a low energy and a wide gap. First the learned potential PET-MAD-S 1.6 quenched them from the melt at about 70 K/ps, with springs to keep hot anions from pairing. r²SCAN then aged each by keeping whichever of over 100 local disturbances lowered it, and r²SCAN+rVV10 relaxed it to zero stress. Plain r²SCAN then relaxed its atoms once more. Each site is a random hollow of a cell. The film only relaxes about the defect, and isn't melted or annealed with it, so an impurity that was there during growth may be bonded otherwise. The search can move the defect by a bond or more, and to another place at each charge. Our plane-wave PAW DFT code relaxed each charge at fixed volume and spin, first in r²SCAN (500 eV) from distorted starts and from the neighbouring charges' structures, and then in HSE06 (450 eV) from the best of those, at Γ. Spin–orbit coupling and zero-point motion are left out. Charged cells have Kumagai and Oba's correction, and vertical levels that of Gake et al., both in our own code, with the film's dielectric constants from perturbation theory in r²SCAN, at Γ in one to three of its cells.", "known_error": "In our tests, mostly on vacancies, H and main-group guests in oxides and nitrides, a site's thermodynamic level in HSE06 moved by 0.05 eV in VASP at the same structures (root mean square), by 0.2 in a cell four times as large, and by 0.2 with 60% more starts, which moved a mean of six sites by 0.1. Most hardly moved, and a few by 1 eV or more. Those starts moved HSE06's vertical levels by 0.4 eV, and formation energies in both HSE06 and r²SCAN by 0.2, apart from two sites in Si₃N₄. Where we compared them, HSE06's gaps of such cells lay from about 1.5 eV under measured ones (SiO₂ and AlN) to about 1 over (Nb₂O₅), so whether a level near an edge is in a real film's gap isn't settled.", "check_against_measurements": "In HSE06, eleven vertical levels in amorphous oxides were 0.9 eV from measured absorption, photoemission and detrapping energies (root mean square), which misses our bar of 0.6, though an absorption also has the attraction that these leave out. The error in a change was 1.2 eV, against 2.1 for predicting none. HSE06's thermodynamic levels in two silicate glasses failed against redox potentials in melts: under 80% of pairs were in order, and changes were worse than predicting none. A melt compensates each charge and these cells don't, and the errors follow the defect's charge, by about 1 eV for each unit.", "definitions": "A level is the Fermi level at which two relaxed charges are equal in energy, whatever barrier lies between them. A vertical level keeps the atoms of its first charge, and has no attraction between electron and hole. Each method's edges are its own highest filled and lowest empty levels of the same cell with nothing added. They can be tail states, and they and the film's own traps can lie on the miscoordinated atoms that a fast quench leaves. U is the level at which a charge gains an electron less that at which it loses one. It is given only at sites where every carrier is on or beside the defect, and the spin on the Ru changes in both steps with no bond between anions made or broken, so its mean needn't be the difference of the mean levels. A carrier counts as spread if under about half of it lies in a sphere of 15 atoms' volume. So small a cell can't hold a shallow, hydrogen-like state. A state with no unpaired electron is spin-restricted. Each method has its own state of each charge, which is the lowest that it found, except that one with a spread carrier has to be 0.7 eV lower to count, and one with a carrier trapped elsewhere 0.5 eV. Charges that weren't tried can be lower, as the film itself can trap further carriers. A bond is any contact within 0.45 Å of the covalent radii's sum that no third atom bridges at over 80°. Formation energies have the Fermi level at the method's own valence edge, and exchange atoms with hcp Ru. They leave out what the glass itself gained, where undoing the defect shows a gain. If the Ru held all the change, its formal valence would be the charge. An atom's spin or share is that in its Voronoi cell.", "charges_tried": ["+4", "+3", "+2", "+1", "0"], "charges_left_out_as_too_large_for_the_cell": ["+6", "+5"], "site": "2 of 6", "place_angstrom": [3.44, 4.15, 0.35], "the_host_cells_atoms_by_number_of_bonds_in_r2scan": {"O": {"2": 3, "3": 43, "4": 26}, "Zr": {"5": 1, "6": 15, "7": 16, "8": 4}}, "structure_before_relaxing_made_from_the_r2scan_host": {"lattice_angstrom": [[10.861, 0.151, -0.11], [0.15, 10.76, 0.045], [-0.113, 0.045, 11.464]], "positions_angstrom": {"O1": [0.73, 4.31, 7.29], "O2": [6.19, 6.11, 2.67], "O3": [8.78, 1.59, 7.95], "O4": [4.35, 8.71, 2.46], "O5": [4.2, 3.57, 3.59], "O6": [9.13, 3.8, 9.23], "O7": [7.6, 9.47, 9.8], "O8": [1.07, 7.69, 3.89], "O9": [5.86, 8.81, 6.15], "O10": [7.68, 1.45, 10.52], "O11": [7.83, 4.8, 4.19], "O12": [6.76, 4.52, 10.33], "O13": [4.13, 9.44, 11.27], "O14": [4.54, 1.29, 11.32], "O15": [1.92, 7.58, 10.97], "O16": [0.41, 2.26, 9.18], "O17": [2.06, 2.89, 0.31], "O18": [6.11, 3.83, 1.19], "O19": [1.89, 5.22, 5.14], "O20": [6.24, 3.5, 5.52], "O21": [0.19, 0.56, 0.43], "O22": [4.6, 7.07, 7.99], "O23": [7.41, 7.14, 4.8], "O24": [0.77, 10.2, 3.79], "O25": [3.66, 10.44, 4.67], "O26": [0.07, 10.2, 6.84], "O27": [3.08, 10.4, 7.68], "O28": [3.69, 4.33, 6.91], "O29": [3.76, 1.9, 5.94], "O30": [10.2, -0.07, 9.42], "O31": [2.92, 2.02, 8.66], "O32": [1.68, 2.32, 4.25], "O33": [6.6, 6.89, 9.81], "O34": [0.8, 1.76, 6.66], "O35": [5.22, 6.02, 5.3], "O36": [10.17, 5.62, 4.28], "O37": [10.24, 1.79, 2.98], "O38": [8.07, 9.63, 7.39], "O39": [2.84, 6.3, 2.16], "O40": [9.06, 10.29, 1.9], "O41": [8.75, 6.04, 10.92], "O42": [6.71, 9.46, 3.83], "O43": [2.85, 5.44, 9.22], "O44": [2.15, 10.86, 10.16], "O45": [7.63, 2.49, 3.04], "O46": [9.8, 7.99, 6.16], "O47": [0.65, 5.04, 10.47], "O48": [8.58, 4.92, 1.79], "O49": [0.96, 8.74, 9.03], "O50": [7.55, 6.92, 7.42], "O51": [1.6, 6.89, 7.17], "O52": [6.26, 4.65, 7.89], "O53": [5.37, 1.07, 2.92], "O54": [9.03, 4.99, 6.86], "O55": [10.57, 6.73, 1.85], "O56": [10.1, 6.87, 8.51], "O57": [10.09, 3.06, 0.39], "O58": [6.09, 0.96, 6.67], "O59": [9.24, 8.35, 3.64], "O60": [0.41, 4.04, 2.4], "O61": [6.71, 10.44, 1.16], "O62": [7.72, 7.58, 1.28], "O63": [10.16, 8.82, 0.2], "O64": [8.83, 10.87, 4.72], "O65": [4.8, 6.33, 11.43], "O66": [9.67, 2.81, 5.3], "O67": [4.3, 3.73, 10.22], "O68": [3.55, 7.81, 4.91], "O69": [1.77, 8.99, 1.58], "O70": [2.76, 0.76, 2.15], "O71": [5.67, 1.89, 8.96], "O72": [5.43, 10.08, 8.53], "Zr73": [6.92, 5.76, 0.53], "Zr74": [5.48, 7.71, 4.08], "Zr75": [2.1, 3.29, 6.04], "Zr76": [3.45, 6.35, 6.39], "Zr77": [9.7, 1.86, 10.3], "Zr78": [2.2, 3.52, 9.95], "Zr79": [5.98, 2.73, 10.94], "Zr80": [10.01, 8.99, 7.95], "Zr81": [4.66, 10.47, 6.44], "Zr82": [8.51, 6.56, 3.11], "Zr83": [-0.11, 6.03, 6.3], "Zr84": [7.44, 0.43, 2.96], "Zr85": [0.94, 1.93, 1.68], "Zr86": [8.24, 5.58, 8.99], "Zr87": [4.92, 5.52, 9.45], "Zr88": [8.14, 9.26, 0.3], "Zr89": [8.09, 9.03, 5.37], "Zr90": [9.41, 3.56, 3.41], "Zr91": [4.7, 10.61, 1.38], "Zr92": [6.38, 8.25, 8.31], "Zr93": [7.22, 0.53, 8.55], "Zr94": [1.25, 6.65, 9.27], "Zr95": [5.25, 2.88, 7.09], "Zr96": [7.05, 5.39, 6.02], "Zr97": [2.51, 9.1, 3.61], "Zr98": [10.63, 8.91, 2.32], "Zr99": [10.33, 5.08, 0.46], "Zr100": [10.6, 0.93, 4.9], "Zr101": [3.9, 0.38, 9.58], "Zr102": [9.94, 3.18, 7.4], "Zr103": [0.9, 9.53, 11.03], "Zr104": [3.56, 7.54, 0.77], "Zr105": [1.12, 0.43, 8.23], "Zr106": [6.09, 3.96, 3.24], "Zr107": [1.28, 5.77, 3.23], "Zr108": [3.61, 1.68, 3.81], "Ru109": [3.44, 4.15, 0.35]}}, "gap_in_hse06_ev": 5.35, "gap_in_r2scan_ev": 4.2, "levels": [{"charges": "+4/+3", "above_valence_edge_in_hse06_ev": 1.88, "below_conduction_edge_in_hse06_ev": 3.47, "above_valence_edge_in_r2scan_ev": 1.19}, {"charges": "+3/+2", "above_valence_edge_in_hse06_ev": 2.51, "below_conduction_edge_in_hse06_ev": 2.84, "above_valence_edge_in_r2scan_ev": 1.86}, {"charges": "+2/+1", "above_valence_edge_in_hse06_ev": 3.46, "below_conduction_edge_in_hse06_ev": 1.89, "above_valence_edge_in_r2scan_ev": 2.64}, {"charges": "+1/0", "above_valence_edge_in_hse06_ev": 3.9, "below_conduction_edge_in_hse06_ev": 1.44, "above_valence_edge_in_r2scan_ev": 2.92}], "vertical_levels": [{"from_charge": "+4", "to_charge": "+3", "above_valence_edge_in_hse06_ev": 3.04, "below_conduction_edge_in_hse06_ev": 2.31}, {"from_charge": "+3", "to_charge": "+4", "above_valence_edge_in_hse06_ev": 0.55, "below_conduction_edge_in_hse06_ev": 4.8}, {"from_charge": "+3", "to_charge": "+2", "above_valence_edge_in_hse06_ev": 3.62, "below_conduction_edge_in_hse06_ev": 1.73}, {"from_charge": "+2", "to_charge": "+3", "above_valence_edge_in_hse06_ev": 1.3, "below_conduction_edge_in_hse06_ev": 4.05}, {"from_charge": "+2", "to_charge": "+1", "above_valence_edge_in_hse06_ev": 4.38, "below_conduction_edge_in_hse06_ev": 0.97}, {"from_charge": "+1", "to_charge": "+2", "above_valence_edge_in_hse06_ev": 2.41, "below_conduction_edge_in_hse06_ev": 2.94}, {"from_charge": "0", "to_charge": "+1", "above_valence_edge_in_hse06_ev": 2.71, "below_conduction_edge_in_hse06_ev": 2.64}], "u_by_charge_in_hse06_ev": {"+3": 0.63, "+2": 0.95, "+1": 0.45}, "states_in_hse06": [{"charge": "+4", "unpaired_electrons": 2, "carriers": "on or beside the defect", "lowest_of_the_charges_tried_at_fermi_levels": "below 1.88 eV", "formation_energy_in_r2scan_ev": -5.5, "correction_included_in_hse06_ev": 2.34, "bonds_of_the_added_Ru": "O at 2.00, O at 2.01, O at 2.04, O at 2.05, O at 2.05, O at 2.10 Å", "atoms_with_most_spin": [{"atom": "Ru109", "spin": 1.49}, {"atom": "O17", "spin": 0.11, "from_the_added_atom_angstrom": 2.0, "bonds": "Ru at 2.05, Zr at 2.10, Zr at 2.19 Å"}], "other_minima": [{"uncorrected_energy_over_this_in_hse06_ev": 0.13, "unpaired_electrons": 4}, {"uncorrected_energy_over_this_in_hse06_ev": 0.34, "unpaired_electrons": 4}], "unpaired_electrons_tried_in_either_method": [0, 2, 4], "starts": {"HSE06": 3, "r²SCAN": 14}, "largest_force_ev_per_angstrom": 0.026, "relaxed_positions_of_atoms_that_moved_over_0.15_angstrom": {"O5": [4.2, 3.67, 2.96], "O7": [7.91, 9.32, 9.65], "O8": [1.24, 7.62, 3.69], "O13": [4.15, 9.31, 11.38], "O17": [2.35, 3.2, 0.61], "O18": [5.95, 3.83, 1.14], "O20": [6.07, 3.6, 5.36], "O21": [0.33, 0.62, 0.4], "O26": [-0.1, 10.2, 6.92], "O27": [3.12, 10.56, 7.63], "O31": [3.1, 2.26, 8.7], "O32": [1.86, 2.63, 4.11], "O33": [6.41, 6.91, 9.91], "O39": [2.79, 5.78, 1.83], "O57": [10.28, 3.07, 0.32], "O65": [4.68, 6.13, 11.62], "O67": [4.2, 3.81, 10.63], "O71": [5.74, 2.05, 8.97], "Zr79": [6.13, 2.62, 10.88], "Zr80": [9.81, 8.95, 8.15], "Zr100": [10.5, 0.82, 4.98], "Zr101": [3.9, 0.55, 9.47], "Zr106": [6.27, 3.93, 3.24], "Ru109": [3.98, 4.36, 1.05]}}, {"charge": "+3", "unpaired_electrons": 3, "carriers": "on or beside the defect", "lowest_of_the_charges_tried_at_fermi_levels": "above 1.88 eV and below 2.51 eV", "formation_energy_in_r2scan_ev": -4.32, "correction_included_in_hse06_ev": 1.59, "bonds_of_the_added_Ru": "O at 1.94, O at 1.98, O at 2.04, O at 2.04 Å", "atoms_with_most_spin": [{"atom": "Ru109", "spin": 2.42}, {"atom": "O17", "spin": 0.19, "from_the_added_atom_angstrom": 1.9, "bonds": "Ru at 1.94, Zr at 2.12, Zr at 2.19 Å"}, {"atom": "O18", "spin": 0.11, "from_the_added_atom_angstrom": 2.0, "bonds": "Ru at 1.98, Zr at 2.13, Zr at 2.22, Zr at 2.36 Å"}], "other_minima": [{"uncorrected_energy_over_this_in_hse06_ev": 0.14, "unpaired_electrons": 3}, {"uncorrected_energy_over_this_in_hse06_ev": 0.34, "unpaired_electrons": 5}, {"uncorrected_energy_over_this_in_hse06_ev": 0.35, "unpaired_electrons": 1}], "unpaired_electrons_tried_in_either_method": [1, 3, 5], "starts": {"HSE06": 8, "r²SCAN": 15}, "largest_force_ev_per_angstrom": 0.029, "relaxed_positions_of_atoms_that_moved_over_0.15_angstrom": {"O5": [4.22, 3.58, 3.14], "O7": [7.94, 9.34, 9.63], "O17": [2.25, 3.08, 0.52], "O20": [6.11, 3.56, 5.42], "O26": [-0.09, 10.2, 6.91], "O31": [3.12, 2.17, 8.75], "O32": [1.82, 2.5, 4.1], "O38": [8.0, 9.7, 7.28], "O39": [2.77, 6.05, 1.95], "O57": [10.24, 3.04, 0.36], "O67": [4.23, 3.81, 10.57], "O71": [5.79, 2.04, 8.95], "Zr79": [6.17, 2.63, 10.83], "Zr80": [9.83, 8.96, 8.14], "Zr100": [10.51, 0.83, 4.98], "Zr106": [6.26, 3.94, 3.3], "Ru109": [3.99, 3.68, 1.11]}}, {"charge": "+2", "unpaired_electrons": 2, "carriers": "on or beside the defect", "lowest_of_the_charges_tried_at_fermi_levels": "above 2.51 eV and below 3.46 eV", "formation_energy_in_r2scan_ev": -2.46, "correction_included_in_hse06_ev": 0.87, "bonds_of_the_added_Ru": "O at 2.06, O at 2.06, O at 2.08, O at 2.09 Å", "atoms_with_most_spin": [{"atom": "Ru109", "spin": 1.76}], "other_minima": [{"uncorrected_energy_over_this_in_hse06_ev": 0.2, "unpaired_electrons": 4}], "unpaired_electrons_tried_in_either_method": [0, 2, 4], "starts": {"HSE06": 3, "r²SCAN": 19}, "largest_force_ev_per_angstrom": 0.011, "relaxed_positions_of_atoms_that_moved_over_0.15_angstrom": {"O5": [4.28, 3.56, 3.45], "O17": [2.19, 3.09, 0.47], "O32": [1.78, 2.47, 4.21], "O39": [2.76, 5.98, 1.98], "O67": [4.23, 3.76, 10.44], "Ru109": [3.58, 4.63, 0.65]}}, {"charge": "+1", "unpaired_electrons": 1, "carriers": "on or beside the defect", "lowest_of_the_charges_tried_at_fermi_levels": "above 3.46 eV and below 3.90 eV", "formation_energy_in_r2scan_ev": 0.19, "correction_included_in_hse06_ev": 0.36, "bonds_of_the_added_Ru": "O at 2.08, O at 2.11, O at 2.12, O at 2.16 Å", "atoms_with_most_spin": [{"atom": "Ru109", "spin": 0.93}], "other_minima": [{"uncorrected_energy_over_this_in_hse06_ev": 0.09, "unpaired_electrons": 3}, {"uncorrected_energy_over_this_in_hse06_ev": 0.3, "unpaired_electrons": 3}, {"uncorrected_energy_over_this_in_hse06_ev": 0.81, "unpaired_electrons": 3, "carriers": "some trapped elsewhere in the film"}], "unpaired_electrons_tried_in_either_method": [1, 3, 5], "starts": {"HSE06": 5, "r²SCAN": 18}, "largest_force_ev_per_angstrom": 0.037, "relaxed_positions_of_atoms_that_moved_over_0.15_angstrom": {"O17": [2.16, 3.12, 0.44], "O32": [1.79, 2.45, 4.18], "O39": [2.73, 6.02, 1.98], "O43": [2.83, 5.4, 9.04], "Ru109": [3.56, 4.75, 0.5]}}, {"charge": "0", "unpaired_electrons": 2, "carriers": "on or beside the defect", "lowest_of_the_charges_tried_at_fermi_levels": "above 3.90 eV", "formation_energy_in_r2scan_ev": 3.11, "bonds_of_the_added_Ru": "O at 2.05, O at 2.06, Zr at 2.63 Å", "atoms_with_most_spin": [{"atom": "Ru109", "spin": 1.89}], "other_minima": [{"uncorrected_energy_over_this_in_hse06_ev": 0.27, "unpaired_electrons": 0}], "unpaired_electrons_tried_in_either_method": [0, 2, 4], "starts": {"HSE06": 3, "r²SCAN": 21}, "largest_force_ev_per_angstrom": 0.014, "relaxed_positions_of_atoms_that_moved_over_0.15_angstrom": {"O5": [4.24, 3.57, 3.43], "O17": [2.1, 3.03, 0.37], "O39": [3.09, 6.42, 2.44], "O60": [0.26, 3.98, 2.48], "Ru109": [2.78, 4.67, 1.41]}}]}